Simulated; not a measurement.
{"formula": "ScTaAl2", "space_group": "P4/mmm", "property": "magnetic ground state among collinear orders", "method": {"name": "r²SCAN", "program": "dft", "known_error": "On metals with no moment on V to Ni or in an f shell in our tests, it told rightly whether a magnet has a net moment or is an antiferromagnet in 4 of 7, gave moments to 7 of 18 that have no magnetic order, and made weak magnets' moments several times too large. Its competing phases and elements may have used any of our builds. Put on one zero, their energies agreed within 0.13 meV per atom in nine of ten, but about one magnetic run in fifty ended in another state."}, "notes": ["The moments are spins alone, and a site's is that within a sphere whose radius is about 0.4 of its atom's shortest bond.", "The values with spin–orbit coupling rest on a further run, with no atom moved and the spins started along c. All the others leave it out.", "r²SCAN can give a metal moments that are too large, or that the real one lacks, and can choose the wrong order."], "caution": "Some of these results are doubtful; see the notes after them.", "structure": {"cell": {"a": 2.889, "c": 8.499}, "sites": [["Sc", "1a", 0, 0, 0], ["Ta", "1b", 0, 0, 0.5], ["Al", "2h", 0.5, 0.5, 0.2618]], "relaxed_in": "r²SCAN", "starting_structure": "a calculated one from the Alexandria database"}, "values": {"magnetic_order": "antiferromagnetic", "kind_of_order_is_decided_in_this_method": false, "net_moment_μB_per_formula_unit": 0.0, "site_moments_μB": {"Sc": [0.36, -0.36]}, "with_spin_orbit": {"sizes_of_spin_moments_μB": {"Sc": 0.37}}, "without_it_on_the_same_k_points": {"sizes_of_spin_moments_μB": {"Sc": 0.37}}, "list_of_orders": [{"order": "the ground state's order (spins opposed in none of the Sc–Sc pairs at 2.89 Å and all at 8.50 Å)", "energy_meV_per_magnetic_atom": -0.8}, {"order": "spins opposed in none of the Sc–Sc pairs at 2.89 Å and half at 8.50 Å", "energy_meV_per_magnetic_atom": -0.6}, {"order": "parallel spins", "energy_meV_per_magnetic_atom": 0}, {"order": "spins opposed in 1/4 of the Sc–Sc pairs at 2.89 Å and all at 8.50 Å", "energy_meV_per_magnetic_atom": 27}]}, "ground_state": {"method": "r²SCAN", "program": "dft", "energy_above_hull_meV_per_atom": 73}, "notes_on_the_results": {"notes": ["By their coarse meshes of k-points, the list's energies can be several meV off.", "The magnetic order is undecided, since the lowest states are too close to rank with confidence. One of them has a net moment of 0.5 μB per formula unit, and the values are for another. Spins are parallel out to 8.17 Å, and opposed in all of the Sc–Sc pairs at 8.50 Å and in none at 8.67 Å. The spins form alternating (001) layers, 8.5 Å apart.", "This is the lowest state found from nine collinear starts. The list's distances and energies, per Sc, are from rougher runs with fewer k-points, on the structure relaxed from parallel spins. With the full k-points, and relaxed only where that promised a gain, this state lies 1.0 meV per Sc below parallel spins. Relaxing this order promised next to no gain, so its structure is the one to which the parallel start relaxed. The list leaves out further states, from +30 up."]}}